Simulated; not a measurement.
{"formula": "KLiN2H4S2O6", "space_group": "P2_1", "property": "dielectric response", "method": {"name": "r²SCAN perturbation theory, at 0 K", "program": "dft"}, "notes": ["Harmonic stretches of bonds to H lie several per cent above the real ones.", "Any group that turns in the real crystal, and would add to the static permittivity, is held here in one orientation.", "The indices and the reflectance, at normal incidence, hold well below the gap and above the vibrations, and the polarisability is by Clausius and Mossotti's relation. A single permittivity is a mean over directions, and the single index and the reflectance follow from the mean electronic permittivity. The principal indices are listed lowest first, and the birefringence is their spread.", "Tensors have x along a and y in the plane of a and b, and a Born tensor is that of the atom at its site's listed position, with a row for each direction of the field. An element's sites are numbered in the structure's order.", "The listed frequencies are harmonic, at Γ and transverse, with each degenerate set given once. Stability away from Γ wasn't calculated.", "The static permittivity is for a cell that keeps its shape, so it leaves out any part from a piezoelectric strain.", "The remaining notes are on the crystal's structure and ground state.", "The gap in r²SCAN is typically 20 to 30% too narrow, by our tests."], "structure": {"cell": {"a": 5.18, "b": 8.461, "c": 8.836, "beta": 105.15}, "sites": [["K", "2a", 0.2039, 0, 0.0379], ["Li", "2a", 0.0979, 0.6892, 0.6581], ["N", "2a", 0.4128, 0.3092, 0.7375], ["N", "2a", 0.4462, 0.4518, 0.4266], ["H", "2a", 0.3268, 0.5476, 0.4291], ["H", "2a", 0.3569, 0.9827, 0.5408], ["H", "2a", 0.46, 0.3397, 0.6356], ["H", "2a", 0.4897, 0.2011, 0.7771], ["S", "2a", 0.0857, 0.308, 0.7055], ["S", "2a", 0.3608, 0.3701, 0.25], ["O", "2a", 0.0022, 0.4734, 0.6789], ["O", "2a", 0.0339, 0.7116, 0.4337], ["O", "2a", 0.0334, 0.243, 0.8465], ["O", "2a", 0.0777, 0.3307, 0.2264], ["O", "2a", 0.4033, 0.4822, 0.1333], ["O", "2a", 0.4727, 0.7288, 0.738]], "relaxed_in": "r²SCAN", "starting_structure": "a measured one from the Crystallography Open Database"}, "values": {"static_permittivity": 4.78, "electronic_permittivity": 2.25, "ionic_permittivity": 2.54, "refractive_index": 1.5, "principal_refractive_indices": [1.495, 1.498, 1.502], "birefringence": 0.007, "reflectance_below_the_gap": 0.04, "electronic_polarisability_Å3_per_formula_unit": 13.1, "static_permittivity_tensor": [[4.68, 0, -0.05], [0, 4.8, 0], [-0.05, 0, 4.87]], "electronic_permittivity_tensor": [[2.26, 0, 0], [0, 2.24, 0], [0, 0, 2.24]], "born_charges_e": [{"site": "K", "mean": 1.22, "tensor": [[1.13, 0.07, 0.03], [0.04, 1.15, -0.06], [0, -0.13, 1.38]]}, {"site": "Li", "mean": 1.12, "tensor": [[1.13, -0.08, -0.03], [0.13, 1.21, 0.01], [-0.03, 0, 1.04]]}, {"site": "N1", "mean": -1.13, "tensor": [[-1.59, 0, -0.13], [-0.04, -0.87, 0.08], [-0.07, 0.07, -0.92]]}, {"site": "N2", "mean": -1.04, "tensor": [[-0.74, 0.03, 0.14], [0.06, -0.91, -0.1], [0, -0.14, -1.48]]}, {"site": "H1", "mean": 0.39, "tensor": [[0.49, -0.17, -0.07], [-0.24, 0.47, -0.03], [-0.09, -0.04, 0.22]]}, {"site": "H2", "mean": 0.33, "tensor": [[0.32, 0.01, 0.12], [-0.01, 0.28, 0.13], [0.16, 0.14, 0.39]]}, {"site": "H3", "mean": 0.43, "tensor": [[0.3, 0.2, -0.19], [0.1, 0.35, -0.16], [-0.11, -0.22, 0.63]]}, {"site": "H4", "mean": 0.39, "tensor": [[0.27, -0.19, 0.17], [-0.09, 0.6, -0.13], [0.06, -0.04, 0.29]]}, {"site": "S1", "mean": 3.17, "tensor": [[3.26, -0.07, 0.08], [-0.02, 3.19, 0.1], [-0.09, -0.13, 3.05]]}, {"site": "S2", "mean": 3.09, "tensor": [[3.12, -0.08, -0.17], [0, 3.15, -0.23], [0.06, 0.02, 2.99]]}, {"site": "O1", "mean": -1.38, "tensor": [[-1.05, 0.35, -0.1], [0.23, -2.11, 0.17], [-0.02, 0.24, -0.98]]}, {"site": "O2", "mean": -1.4, "tensor": [[-1.2, 0.27, -0.34], [0.24, -1.34, 0.58], [-0.17, 0.42, -1.67]]}, {"site": "O3", "mean": -1.25, "tensor": [[-1.11, -0.14, 0.37], [-0.09, -1.07, 0.3], [0.34, 0.34, -1.58]]}, {"site": "O4", "mean": -1.29, "tensor": [[-1.9, -0.31, -0.05], [-0.31, -1.01, 0.05], [-0.21, 0.01, -0.96]]}, {"site": "O5", "mean": -1.33, "tensor": [[-1.06, -0.31, 0.27], [-0.28, -1.44, 0.41], [0.27, 0.36, -1.51]]}, {"site": "O6", "mean": -1.3, "tensor": [[-1.37, -0.52, -0.11], [-0.57, -1.66, -0.08], [-0.1, -0.01, -0.88]]}], "infrared_active_frequencies_cm-1": [56, 62, 64, 75, 76, 83, 88, 97, 97, 108, 109, 111, 113, 117, 120, 130, 131, 136, 139, 145, 149, 166, 175, 176, 185, 187, 191, 352, 353, 370, 372, 380, 387, 403, 406, 411, 416, 424, 433, 438, 446, 527, 529, 546, 551, 556, 559, 578, 581, 581, 585, 586, 586, 591, 594, 611, 617, 778, 788, 805, 807, 887, 913, 951, 966, 1054, 1061, 1068, 1068, 1118, 1125, 1170, 1173, 1181, 1194, 1211, 1218, 1234, 1243, 1274, 1287, 1590, 1594, 1605, 1611, 3305, 3308, 3369, 3371, 3412, 3422, 3490, 3491], "permittivity_that_each_adds": [0.03, 0.02, 0.01, 0.12, 0.01, 0.17, 0.21, 0.08, 0.12, 0.19, 0.0, 0.03, 0.02, 0.14, 0.0, 0.03, 0.0, 0.02, 0.09, 0.08, 0.06, 0.02, 0.05, 0.03, 0.02, 0.01, 0.06, 0.01, 0.05, 0.01, 0.06, 0.02, 0.05, 0.0, 0.01, 0.01, 0.03, 0.08, 0.04, 0.06, 0.01, 0.02, 0.0, 0.0, 0.01, 0.0, 0.03, 0.01, 0.02, 0.0, 0.02, 0.01, 0.0, 0.0, 0.0, 0.03, 0.01, 0.0, 0.05, 0.0, 0.05, 0.01, 0.01, 0.0, 0.0, 0.01, 0.01, 0.0, 0.03, 0.0, 0.01, 0.02, 0.0, 0.01, 0.03, 0.03, 0.02, 0.02, 0.01, 0.02, 0.0, 0.0, 0.0, 0.0, 0.0, 0.0, 0.0, 0.0, 0.0, 0.0, 0.0, 0.0, 0.0], "other_optical_frequencies_cm-1": [], "highest_polar_longitudinal_frequency_cm-1": 3496}, "ground_state": {"method": "r²SCAN", "program": "dft", "energy_above_hull_meV_per_atom": 74, "magnetic_order": "none"}, "notes_on_the_results": {"notes": ["Of the 2.54 that the ions add to the mean permittivity, 0.21 comes from the vibration at 88 cm⁻¹ (kinetic energy 50% K, 36% O and 10% S). The lowest vibration that adds 0.1 or more is at 75 cm⁻¹ (61% O and 20% S), and adds 0.12. The polar vibrations' mean frequency, weighted by what each adds and taken over inverse squares, is 129 cm⁻¹. That leaves out those under 75 cm⁻¹, which together add only 0.07.", "The lowest optical vibration's kinetic energy is 55% O, 24% S and 12% K, and the highest one's 92% H."], "on_the_method": {"known_error": "In our tests against measurements, in r²SCAN, electronic permittivities of main-group and closed-shell compounds were typically 4% too high (65 crystals), and static ones under 20 were 4% off (85, mostly measured at room temperature), but no tested crystal was molecular or hydrogen-bonded."}}, "run_times": {"this_property": ["r²SCAN DFPT Γ-point phonons, permittivity and Born charges with their ground state (32 atoms, 24 k-points, further k-points of its own for the field's response): 3.4 min on 16 vCPUs (Intel Xeon)."]}}